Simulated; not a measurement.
{"formula": "CeSb2", "space_group": "Cmce", "property": "relaxed structure and formation energy", "method": {"name": "r²SCAN+rVV10", "program": "dft", "known_error": "On compounds with a large volume per atom in our tests, it missed measured formation enthalpies by 0.06 eV per atom and volumes by 1.7% on average. Its competing phases and elements may have used any of our builds."}, "notes": ["A learned potential took the relaxation's first steps, and DFT finished it. No distortion of lower symmetry was looked for, except any that an order of spins or orbitals brings, so the crystal may be unstable against one.", "The states at the Fermi level are averaged over about 0.1 eV.", "A label such as Sb1 counts that element's sites, in the structure's order.", "The formation energy is relative to fcc Ce and rhombohedral Sb.", "r²SCAN leaves the 4f electron of trivalent Ce at the Fermi level, which can make an insulator a metal. A partly filled 4f shell has several states in r²SCAN, and a calculation can end in one that is up to 0.1 eV per atom above the lowest.", "r²SCAN+rVV10 can give a metal moments that are too large, or that the real one lacks, and can choose the wrong order.", "The moment on Ce is the spin alone, without the orbital moment, which opposes the spin and is usually larger."], "caution": "Some of these results are doubtful; see the notes after them.", "values": {"formation_energy_eV_per_atom": -0.95, "energy_above_hull_meV_per_atom": 0, "cohesive_energy_eV_per_atom": 4.26, "band_gap_eV": 0.0, "states_at_fermi_level_per_eV_per_atom": 0.57, "unenhanced_sommerfeld_coefficient_mJ_per_K2_per_mol_of_atoms": 1.33, "density_g_per_cm3": 7.25, "volume_Å3_per_atom": 29.28, "magnetic_order": "ferromagnetic", "kind_of_order_is_decided_in_this_method": false, "net_moment_μB_per_formula_unit": 0.86, "formation_energy_with_spin_orbit_eV_per_atom": -0.954, "band_gap_with_spin_orbit_eV": 0.0, "states_at_fermi_level_with_spin_orbit_per_eV_per_atom": null, "dimensions_of_bonding": 3, "is_polar": false, "nearest_neighbours_Å": {"Sb–Sb": 2.84, "Ce–Sb": 3.17}, "neighbours": {"Ce": "9 Sb at 3.17 to 3.47 Å", "Sb1": "4 Sb (2 at 3.08 and 2 at 3.14 Å) and 4 Ce (2 at 3.32 and 2 at 3.40 Å)", "Sb2": "1 Sb at 2.84 Å and 5 Ce at 3.17 to 3.47 Å"}, "lowest_mixture_of_other_formulas": [{"formula": "Ce2Sb5", "space_group": "P2_1/m", "share_of_atoms": 0.778, "formation_energy_eV_per_atom": -0.805, "structure_is_by_analogy": true}, {"formula": "CeSb", "space_group": "Fm-3m", "share_of_atoms": 0.222, "formation_energy_eV_per_atom": -1.364, "structure_is_from": "the Materials Project"}], "energy_above_that_mixture_meV_per_atom": -20}, "measured": ["The measured magnetic order is antiferromagnetic, down to 2 K, by neutron diffraction, on a single crystal (Liu et al., arXiv:1902.08000, 2019).", "The measured top of the magnon band is about 5 meV, at 2 K, by inelastic neutron scattering, on coaligned single crystals (Shan et al., arXiv:2503.18439, 2025).", "The measured Sommerfeld coefficient is about 50 mJ/K² per mole of formula units (quoted by Shan et al., arXiv:2503.18439, 2025).", "A real order can be non-collinear, or repeat over a longer distance than any of the few arrangements that are calculated.", "Measured: Sommerfeld coefficient 16.7 mJ/(K² mol of atoms) (roughly)."], "structure": {"cell": {"a": 6.28, "b": 6.157, "c": 18.177}, "sites": [["Ce", "8f", 0, 0.1376, 0.1103], ["Sb", "8e", 0.25, 0.3746, 0.25], ["Sb", "8f", 0, 0.133, 0.4362]], "relaxed_in": "r²SCAN+rVV10", "before_relaxation": {"source": "a calculated one from the Materials Project", "space_group": "Cmce", "cell": {"a": 6.314, "b": 6.188, "c": 18.204}, "sites": [["Ce", "8f", 0, 0.1376, 0.1107], ["Sb", "8e", 0.25, 0.3787, 0.25], ["Sb", "8f", 0, 0.1333, 0.4358]]}}, "notes_on_the_results": {"notes": ["The values with spin–orbit coupling rest on a further run, with no atom moved and the spins started along c. All the others leave it out. Its states at the Fermi level have no value with spin–orbit coupling, since the further runs, on their own k-points, don't agree well enough with the ground state.", "The hull is built from a list of measured and predicted phases of these elements, in the same method. Most of those were relaxed by a learned potential and then loosely by DFT, which in a few left the potential's cell as it was. Where a further search of such a phase's structure and magnetic order ended lower and lowers the hull, that result counts.", "Only estimates put some other structures of this formula higher, so one may still be lower. They rest partly on a stored DFT result in the DFT code's r²SCAN, shifted by a fit to the scale of the DFT code's r²SCAN+rVV10, and partly on structures that a learned potential relaxed, and DFT didn't. The nearest are in space groups Pnma, I4_1/a and P4/nmm, and are estimated to lie about 10, 40 and 55 meV per atom higher.", "The relaxed crystal is itself among the listed phases, one from the Materials Project, and the Materials Project or the COD lists a sample in its space group.", "The magnetic order is undecided, since the lowest states are too close to rank with confidence.", "A distortion to a lower symmetry shifts atoms by up to 0.01 Å, which is averaged out in the structure that is given."]}, "run_times": {"relaxation_and_ground_state": ["r²SCAN+rVV10 single point, 2 runs (12 atoms): 86 s (100 k-points, light settings) and 6.5 min (32 k-points, spin-polarised) on 4 vCPUs (AMD EPYC).", "r²SCAN+rVV10 single point, 13 runs (spin-polarised): from 69 s (12 atoms, 128 k-points, light settings) to 19 min (24 atoms, 64 k-points, light settings) on 16 vCPUs (AMD EPYC), summing to 48 min.", "r²SCAN+rVV10 single point, 6 runs (spin-polarised): from 9.2 min (24 atoms, 64 k-points, light settings) to 37 min (24 atoms, 128 k-points) on 32 vCPUs (AMD EPYC), summing to 1.9 h.", "r²SCAN+rVV10 relaxation (12 atoms, 120 k-points, spin-polarised, 7 steps): 5.9 min on 16 vCPUs (AMD EPYC).", "r²SCAN+rVV10 relaxation, 3 runs (24 atoms, spin-polarised): from 72 min (72 k-points, 6 steps) to 3.6 h (128 k-points, 5 steps) on 32 vCPUs, summing to 6.0 h.", "r²SCAN+rVV10 relaxation, with its SCF unconverged, 3 runs (24 atoms, spin-polarised): from 11 min (72 k-points) to 32 min (128 k-points) on 16 vCPUs (AMD EPYC), summing to 58 min.", "r²SCAN+rVV10 single point, with its SCF unconverged, 2 runs (24 atoms, spin-polarised): 18 min (128 k-points) and 19 min (64 k-points, light settings) on 16 vCPUs (AMD EPYC).", "r²SCAN+rVV10 single point with band energies (12 atoms, 256 k-points, bands at 246 k-points, spin-polarised): 16 min on 32 vCPUs (AMD EPYC).", "r²SCAN+rVV10 single point with density of states (12 atoms, 50 k-points, 400-point k-mesh for the density of states, spin-polarised): 12 min on 16 vCPUs (AMD EPYC).", "r²SCAN+rVV10+SOC single point with density of states (12 atoms, 50 k-points, 400-point k-mesh for the density of states): 63 min on 16 vCPUs (AMD EPYC).", "Together these used 323 vCPU-hours."]}}